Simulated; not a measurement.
{"formula": "Ba2Cu3O4Cl2", "space_group": "I4/mmm", "property": "relaxed structure and ground state", "method": {"name": "r²SCANh", "program": "dft", "in_general": "The crystal is relaxed with density functional theory in a plane-wave PAW code, using r²SCANh, a hybrid of r²SCAN with a tenth of exact exchange, with spin. DFT starts from a learned potential's guess (PET-MAD or PET-OMat) where that lies near the starting structure, and from the starting structure too where the guess goes far. A few collinear magnetic orders are tried wherever a moment survives, and the relaxation keeps the starting symmetry unless such an order lowers it. All this is at 0 K, for perfectly ordered crystals, without zero-point energy, spin–orbit coupling, a Hubbard U or long-range dispersion forces. Here r²SCAN relaxes each crystal first and searches its magnetic orders. r²SCANh then relaxes it again on a coarser k-mesh, and its energy is corrected to the usual mesh by the change that r²SCAN shows between the two. That leaves an error of about 2 meV per atom in an insulator, and up to 20 in a metal. Where both functionals give a crystal no moments and a gap of over 0.15 eV, and r²SCAN shows that the coarser mesh displaces its structure, that is corrected in the same way."}, "caution": "Some of these results are doubtful; see the notes after them.", "values": {"volume_Å3_per_atom": 19.32, "density_g_per_cm3": 4.69, "formation_energy_eV_per_atom": -1.823, "band_gap_eV": 1.29, "least_direct_gap_eV": 2.39, "magnetic_order": "ferrimagnetic", "net_spin_moment_μB_per_formula_unit": 1.0, "largest_atomic_spin_moment_μB": 0.7}, "structure": {"cell": {"a": 5.491, "c": 14.098}, "sites": [["Ba", "4e", 0, 0, 0.3628], ["Cu", "2a", 0, 0, 0], ["Cu", "4c", 0, 0.5, 0], ["O", "8h", 0.2477, 0.2477, 0], ["Cl", "4d", 0, 0.5, 0.25]], "relaxed_in": "r²SCANh", "starting_structure": "a measured one from the Crystallography Open Database", "before_relaxation": {"space_group": "I4/mmm", "cell": {"a": 5.517, "c": 13.808}, "sites": [["Ba", "4e", 0, 0, 0.36], ["Cu", "2a", 0, 0, 0], ["Cu", "4c", 0, 0.5, 0], ["O", "8h", 0.25, 0.25, 0], ["Cl", "4d", 0, 0.5, 0.25]]}}, "measured": ["Measured at an unlisted temperature: a = 5.517 Å and c = 13.808 Å (Kipka and Müller-Buschbaum, Zeitschrift für anorganische und allgemeine Chemie, 1976; COD 2002172). The relaxed volume is 1.1% larger. In the measured cell, the relaxed fractional coordinates put every atom within 0.04 Å of its measured place."], "notes_on_the_results": {"notes": ["Relaxed Ba₂Cu₃O₄Cl₂: space group I4/mmm, 11 atoms in the primitive cell, 19.32 Å³ per atom, 4.69 g/cm³", "Neighbours: Ba has 4 O at 2.75 Å and 4 Cl at 3.17 Å. Cu1 has 4 O at 1.92 Å [CuO₄ square]. Cu2 has 4 O at 1.94 Å [CuO₄ square]. O has 3 Cu (1 at 1.92 and 2 at 1.94 Å) and 2 Ba at 2.75 Å. Cl has 4 Ba at 3.17 Å. The shortest Cu–Cu distance is 2.75 Å, Ba–Cu 3.36 Å and Ba–Ba 3.87 Å.", "Formation energy: −1.823 eV per atom, from bcc Ba (space group Im-3m), fcc Cu (space group Fm-3m), O₂ molecules and Cl₂ molecules.", "Magnetism: undecided, since the lowest states are too close to rank with confidence. One has opposed spins and no net moment, and the results here are for another, which is ferrimagnetic, with a net moment of 1.00 μB per formula unit (μ₀M = 0.055 T). That doubt is from r²SCAN's search. Spins are opposed in half of the Cu1–Cu2 pairs at 2.75 Å and in all of the Cu2–Cu2 pairs at 3.88 Å. The pairs that O bridges at over 140° are Cu–O–Cu at 3.88 Å (179°), all opposed. The moments within atomic spheres, whose radii are about 0.4 of each atom's shortest bond and so grow with it, are Cu1 0.70, Cu2 ±0.63, O 0.08 μB. r²SCAN searched the magnetic orders from 13 collinear starts, and its best with opposed spins was then relaxed in r²SCANh, as were parallel spins. In r²SCANh it lies 581 meV per magnetic atom below them. Only one of the two has a gap, so they may differ in the state of their orbitals and not just in the coupling of their spins. Their moments differ in size, with 0.13 μB on an atom of Cu for parallel spins and 0.63 for opposed, so they may differ in their spin state too. So that difference isn't given as the energy between orders. In r²SCAN itself, the best order with opposed spins lies 44 meV per Cu below parallel spins.", "r²SCAN had relaxed the crystal to 19.42 Å³ per atom.", "The first relaxation, in r²SCAN, ended with no gap, so r²SCANh was also started from the starting structure. That start ended within 4 meV per atom of the first, which is too near to rank them on these k-meshes. The first one's result is given.", "Band gap (r²SCANh): 1.29 eV, indirect, from the zone-boundary point k = (0, 0, 1) to the zone-boundary point k = (0.5, 0.5, 0.5). Both edges belong to the majority spin. The least direct gap within one spin is 2.39 eV, at the zone-boundary point k = (0.5, 0.5, 0.5). Here k is in the reciprocal axes of the conventional cell. On this structure r²SCAN has no gap."]}, "run_times": {"this_calculation": ["r²SCAN single point, 25 runs: from 6 s (11 atoms, 100 k-points, light settings) to 66 s (11 atoms, 75 k-points, spin-polarised) on 4 vCPUs, summing to 11 min.", "r²SCAN single point, 18 runs (spin-polarised): from 8 s (22 atoms, 64 k-points, light settings) to 60 s (22 atoms, 256 k-points) on 16 vCPUs, summing to 5.7 min.", "r²SCAN relaxation, 3 runs (spin-polarised): from 13 s (11 atoms, 200 k-points, 6 steps) to 28 s (22 atoms, 100 k-points, 5 steps) on 16 vCPUs, summing to 58 s.", "r²SCAN+U single point, 24 runs: from 6 s (11 atoms, 32 k-points, spin-polarised, light settings) to 2.8 min (22 atoms, 64 k-points, spin-polarised, light settings) on 4 vCPUs, summing to 21 min.", "r²SCAN+U single point, 9 runs (spin-polarised): from 11 s (11 atoms, 512 k-points) to 42 s (11 atoms, 400 k-points) on 16 vCPUs, summing to 3.5 min.", "r²SCAN+U search for the lowest filling of the orbitals, 4 runs (11 atoms, 16 k-points, spin-polarised, light settings): 20 s to 3.3 min each on 4 vCPUs, summing to 5.0 min.", "r²SCANh single point, 3 runs (11 atoms, 75 k-points, spin-polarised): 29 to 37 s each on 16 vCPUs (AMD EPYC), summing to 99 s.", "PBEsol+U single point, 8 runs (11 atoms, 16 k-points, spin-polarised): 10 to 20 s each on 4 vCPUs (Intel Xeon), summing to 1.8 min.", "PBEsol+U search for the lowest filling of the orbitals, 4 runs (11 atoms, 16 k-points, spin-polarised, light settings): 20 s to 5.9 min each on 4 vCPUs (Intel Xeon), summing to 11 min.", "r²SCANh single point, 6 runs (11 atoms, 75 k-points, spin-polarised): 80 s to 2.4 min each on 16 vCPUs, summing to 10 min.", "r²SCANh relaxation, 2 runs (11 atoms, 75 k-points, spin-polarised): 75 s (4 steps) and 95 s (6 steps) on 16 vCPUs (AMD EPYC).", "r²SCANh relaxation, 2 runs (11 atoms, 75 k-points, spin-polarised, 5 steps): 4.7 to 11 min each on 16 vCPUs (AMD EPYC).", "r²SCAN single point with band energies, 4 runs (11 atoms, 512 k-points, spin-polarised): from 14 s (bands at 15 k-points) to 52 s (bands at 184 k-points) on 16 vCPUs, summing to 2.4 min.", "r²SCANh single point with band energies (11 atoms, 75 k-points, bands at 5 k-points, spin-polarised): 99 s on 16 vCPUs (Intel Xeon).", "Together these used 15 vCPU-hours."]}}